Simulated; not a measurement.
{"formula": "RbSc(SO4)2", "space_group": "P-3m1", "property": "shifts of the vibrations at Γ with pressure", "method": {"name": "harmonic modes at Γ, from force constants by perturbation theory in r²SCAN, in cells with 2% less and more volume, with the shape and atoms relaxed", "program": "The DFT code, with our own scripts for the modes and their slopes", "known_error": "In our tests on 14 insulators without moments, half of 62 measured slopes, all under 10 cm⁻¹ per GPa, were met within 0.4, and nine in ten within 1.1."}, "notes": ["A Grüneisen parameter is −d ln ν/d ln V, and a slope is that times the frequency over the bulk modulus, both at zero pressure and 0 K.", "A line whose frequency is imaginary or zero is given no shift.", "In our tests, two codes' Grüneisen parameters differed by up to 0.15 for lines above 170 cm⁻¹, and mostly by up to 0.4 for those from 90 to 150, and none under 90 was compared. For a line near 90 cm⁻¹ that pressure softens fast, they were −5.9 and −4.4.", "Polar modes are taken at their transverse frequencies.", "A negative frequency is an imaginary one.", "The remaining notes are on the crystal's structure and ground state.", "The gap in r²SCAN is typically 20 to 30% too narrow, by our tests."], "caution": "Some of these results are doubtful; see the notes after them.", "structure": {"cell": {"a": 5.261, "c": 7.979}, "sites": [["Rb", "1a", 0, 0, 0], ["Sc", "1b", 0, 0, 0.5], ["S", "2d", "1/3", "2/3", 0.2777], ["O", "2d", "1/3", "2/3", 0.0965], ["O", "6i", 0.1809, 0.8191, 0.343]], "relaxed_in": "r²SCAN", "starting_structure": "a calculated one from the Materials Cloud three-dimensional crystals database, as copied in the data set Massive Atomic Diversity"}, "values": {"highest_mode_slope_cm-1_per_GPa": null, "highest_mode_gruneisen_parameter": null, "least_gruneisen_parameter_of_modes_from_50_cm-1": null, "modes": [{"frequency_cm-1": -81, "symmetry": "A2g", "allowed_in": "neither Raman nor infrared", "gruneisen_parameter": null, "slope_cm-1_per_GPa": null, "kinetic_energy_and_motion": "O 100%; turns SO₄ groups"}, {"frequency_cm-1": -37, "symmetry": "Eg", "allowed_in": "Raman", "gruneisen_parameter": null, "slope_cm-1_per_GPa": null, "kinetic_energy_and_motion": "O 95%; turns SO₄ groups"}, {"frequency_cm-1": 65, "symmetry": "Eu", "allowed_in": "infrared", "gruneisen_parameter": null, "slope_cm-1_per_GPa": null, "kinetic_energy_and_motion": "Rb 73%"}, {"frequency_cm-1": 90, "symmetry": "A2u", "allowed_in": "infrared", "gruneisen_parameter": null, "slope_cm-1_per_GPa": null, "kinetic_energy_and_motion": "Rb 73%, O 17%"}, {"frequency_cm-1": 91, "symmetry": "A1u", "allowed_in": "neither Raman nor infrared", "gruneisen_parameter": null, "slope_cm-1_per_GPa": null, "kinetic_energy_and_motion": "O 100%; turns SO₄ groups"}, {"frequency_cm-1": 132, "symmetry": "Eu", "allowed_in": "infrared", "gruneisen_parameter": null, "slope_cm-1_per_GPa": null, "kinetic_energy_and_motion": "O 99%; turns SO₄ groups"}, {"frequency_cm-1": 174, "symmetry": "Eg", "allowed_in": "Raman", "gruneisen_parameter": null, "slope_cm-1_per_GPa": null, "kinetic_energy_and_motion": "O 79%, S 21%; shifts SO₄ groups"}, {"frequency_cm-1": 214, "symmetry": "A1g", "allowed_in": "Raman", "gruneisen_parameter": null, "slope_cm-1_per_GPa": null, "kinetic_energy_and_motion": "O 64%, S 36%; shifts SO₄ groups"}, {"frequency_cm-1": 270, "symmetry": "Eu", "allowed_in": "infrared", "gruneisen_parameter": null, "slope_cm-1_per_GPa": null, "kinetic_energy_and_motion": "Sc 73%, O 26%"}, {"frequency_cm-1": 374, "symmetry": "A2u", "allowed_in": "infrared", "gruneisen_parameter": null, "slope_cm-1_per_GPa": null, "kinetic_energy_and_motion": "Sc 82%; stretches Sc–O"}, {"frequency_cm-1": 416, "symmetry": "Eu", "allowed_in": "infrared", "gruneisen_parameter": null, "slope_cm-1_per_GPa": null, "kinetic_energy_and_motion": "O 99%; bends SO₄ groups"}, {"frequency_cm-1": 438, "symmetry": "Eg", "allowed_in": "Raman", "gruneisen_parameter": null, "slope_cm-1_per_GPa": null, "kinetic_energy_and_motion": "O 100%; bends SO₄ groups"}, {"frequency_cm-1": 574, "symmetry": "A2u", "allowed_in": "infrared", "gruneisen_parameter": null, "slope_cm-1_per_GPa": null, "kinetic_energy_and_motion": "O 73%, S 26%; bends SO₄ groups"}, {"frequency_cm-1": 595, "symmetry": "A1g", "allowed_in": "Raman", "gruneisen_parameter": null, "slope_cm-1_per_GPa": null, "kinetic_energy_and_motion": "O 80%, S 20%; bends SO₄ groups"}, {"frequency_cm-1": 628, "symmetry": "Eg", "allowed_in": "Raman", "gruneisen_parameter": null, "slope_cm-1_per_GPa": null, "kinetic_energy_and_motion": "O 67%, S 33%; bends SO₄ groups"}, {"frequency_cm-1": 641, "symmetry": "Eu", "allowed_in": "infrared", "gruneisen_parameter": null, "slope_cm-1_per_GPa": null, "kinetic_energy_and_motion": "O 64%, S 31%; bends SO₄ groups"}, {"frequency_cm-1": 1048, "symmetry": "Eg", "allowed_in": "Raman", "gruneisen_parameter": null, "slope_cm-1_per_GPa": null, "kinetic_energy_and_motion": "O 60%, S 40%; stretches S–O antisymmetrically"}, {"frequency_cm-1": 1054, "symmetry": "Eu", "allowed_in": "infrared", "gruneisen_parameter": null, "slope_cm-1_per_GPa": null, "kinetic_energy_and_motion": "O 58%, S 42%; stretches S–O antisymmetrically"}, {"frequency_cm-1": 1064, "symmetry": "A2u", "allowed_in": "infrared", "gruneisen_parameter": null, "slope_cm-1_per_GPa": null, "kinetic_energy_and_motion": "O 98%; stretches S–O symmetrically"}, {"frequency_cm-1": 1079, "symmetry": "A1g", "allowed_in": "Raman", "gruneisen_parameter": null, "slope_cm-1_per_GPa": null, "kinetic_energy_and_motion": "O 100%; stretches S–O symmetrically"}, {"frequency_cm-1": 1220, "symmetry": "A2u", "allowed_in": "infrared", "gruneisen_parameter": null, "slope_cm-1_per_GPa": null, "kinetic_energy_and_motion": "O 57%, S 43%; stretches S–O antisymmetrically"}, {"frequency_cm-1": 1297, "symmetry": "A1g", "allowed_in": "Raman", "gruneisen_parameter": null, "slope_cm-1_per_GPa": null, "kinetic_energy_and_motion": "O 56%, S 44%; stretches S–O antisymmetrically"}], "bulk_modulus_GPa": 25, "percent_change_of_axes_for_1_percent_of_volume": {"a": 0.09, "c": 0.81}}, "ground_state": {"method": "r²SCAN", "program": "dft", "energy_above_hull_meV_per_atom": 10, "magnetic_order": "none"}, "notes_on_the_results": {"notes": ["An imaginary frequency means that in r²SCAN the crystal would distort along that vibration. Moving the atoms along the vibration at 81i cm⁻¹ would lower the space group to P-3.", "No shift counts as a value, since the structure is unstable as calculated.", "Its harmonic spectrum, by frozen waves, has a mode of 81i cm⁻¹ at A, so the crystal may distort at 0 K, and all of this is for the undistorted structure.", "The remaining notes are on the crystal's structure and ground state.", "The crystal lies 10 meV per atom above another structure of this formula, one from OQMD in space group P-3."]}, "run_times": {"this_property": ["r²SCAN relaxation in a fixed cell, 5 runs (12 atoms, 240 k-points): from 5 s (2 steps) to 10 s (3 steps) on 16 vCPUs (AMD EPYC), summing to 44 s.", "r²SCAN DFPT Γ-point phonons with their ground state, 3 runs (12 atoms, 75 k-points): 14 to 20 s each on 16 vCPUs (Intel Xeon), summing to 50 s.", "Together these used 25 vCPU-minutes."]}}